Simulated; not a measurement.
{"formula": "CsAg5Te3", "space_group": "P4_2/mnm", "property": "an insulator's quasiparticle gap, with spin–orbit coupling", "method": {"name": "G₀W₀ with spin–orbit coupling, starting from the crystal as relaxed in r²SCAN+rVV10", "program": "dft", "run_in": "G₀W₀ with spin–orbit coupling", "as_run": ["G₀W₀ from r²SCAN, by the DFT code, on the structure that r²SCAN+rVV10 relaxed in the DFT code, with the screening's full dependence on frequency and without phonons. Each band edge is then moved as spin–orbit coupling moves it in r²SCAN."], "by_quantity": ["band gap, least direct gap: G₀W₀ from r²SCAN, plus r²SCAN's shift by spin–orbit coupling"], "in_general": "One step of many-body perturbation theory corrects the band edges, usually r²SCAN's. With elements beyond Ni, each then moves as spin–orbit coupling moves it in r²SCAN. Excitons and phonons are left out. On 23 heavy-atom crystals it missed measured gaps by 0.2 eV on average and 0.9 at worst, mostly too wide. Beyond those, CsF's was 0.8 too narrow. Those tests extrapolated the basis, where this calculation takes the DFT code's correction for it, and their errors needn't hold where compact d or f levels form a band edge. The DFT code calculates the quasiparticle levels, and r²SCAN's with and without the coupling. Our own scripts extrapolate the first in k-points, apply the DFT code's correction for the incomplete basis, interpolate them onto the crystal's denser bands, and add the coupling's effect.", "caveats": ["No parameter was fitted to measurement, but r²SCAN is G₀W₀'s usual start here because it came nearest to measured gaps in tests, which may have included this crystal."]}, "notes": ["G₀W₀ from r²SCAN, by the DFT code, on the structure that r²SCAN+rVV10 relaxed in the DFT code, with the screening's full dependence on frequency and without phonons. Each band edge is then moved as spin–orbit coupling moves it in r²SCAN."], "caution": "Some of these results are doubtful; see the notes after them.", "structure": {"cell": {"a": 14.619, "c": 4.547}, "sites": [["Cs", "4f", 0.1114, 0.1114, 0], ["Ag", "4g", 0.1802, 0.8198, 0], ["Ag", "8i", 0.0143, 0.3977, 0], ["Ag", "8i", 0.211, 0.415, 0], ["Te", "4f", 0.3998, 0.3998, 0], ["Te", "8i", 0.1765, 0.6146, 0]], "relaxed_in": "r²SCAN+rVV10", "starting_structure": "a measured one from the Crystallography Open Database"}, "values": {"band_gap_by_G₀W₀_plus_r²SCAN's_shift_by_spin–orbit_coupling_in_eV": 0.47, "least_direct_gap_by_G₀W₀_plus_r²SCAN's_shift_by_spin–orbit_coupling_in_eV": 0.47, "excess_of_the_least_direct_gap_over_the_band_gap_by_G₀W₀_plus_r²SCAN's_shift_by_spin–orbit_coupling_in_eV": 0}, "notes_on_the_results": {"notes": ["Band gap in G₀W₀, with spin–orbit coupling: 0.47 eV, direct, at Γ. Without the coupling the band gap is 0.56 eV. The steps and the error that follow are of that gap.", "In r²SCAN without rVV10, G₀W₀'s two edge states lie 0.20 eV apart. With bare exact exchange in place of r²SCAN's exchange and correlation they would lie 5.1 eV apart, so screening takes back 4.6 eV. The quasiparticles' weights Z are 0.68 at the top and 0.69 at the bottom.", "Convergence: 6 k-points, with the screening and the empty bands cut off at 100 eV, give an unconverged 0.34 eV between the final edge states. Extrapolating the mesh, from 3 and 6 points, changes that by +0.06 eV. The DFT code's own correction for the incomplete basis, taken from two further runs on that finer mesh, one without it and one with it and with the program's own choice of bands and screening cutoff, changes those states' separation by +0.16 eV. The numerical error is about ±0.26 eV, mostly from the basis. That error's share from the basis isn't measured for this crystal, but is taken as 40% of the correction, and at least 0.25 eV.", "So narrow a gap in r²SCAN screens too strongly, and one step of GW from it is unreliable. The compact d levels of Ag converge very slowly with the basis in GW, so where they form a band edge, the gap rests on the DFT code's correction for that basis, and may be off by a few tenths of an eV. With the coupling, r²SCAN's least direct gap is 0.10 eV. Its bands are taken not to be inverted, since the states on the gap's two sides don't exchange their weights on the elements."], "on_the_method": {"caveats": ["So narrow a gap in r²SCAN screens too strongly, and one step of GW from it is unreliable. The compact d levels of Ag converge very slowly with the basis in GW, so where they form a band edge, the gap rests on the DFT code's correction for that basis, and may be off by a few tenths of an eV.", "The numerical error is about ±0.26 eV, mostly from the basis. That error's share from the basis isn't measured for this crystal, but is taken as 40% of the correction, and at least 0.25 eV."], "uncertainty_of_the_calculation": {"band gap": "0.26 eV"}}}, "run_times": {"this_calculation": ["G₀W₀@r²SCAN quasiparticle energies with their ground state (36 atoms, 3 k-points, 2,511 bands, 100 eV screening cutoff): 95 s on 16 vCPUs (AMD EPYC).", "G₀W₀@r²SCAN quasiparticle energies with their ground state (36 atoms, 6 k-points, 2,511 bands, 100 eV screening cutoff): 2.9 min on 60 vCPUs (AMD EPYC).", "G₀W₀@r²SCAN quasiparticle energies without the basis correction, with their ground state (36 atoms, 6 k-points, 2,511 bands, 100 eV screening cutoff): 7.9 min on 16 vCPUs (Intel Xeon).", "G₀W₀@r²SCAN quasiparticle energies with the basis correction, with their ground state (36 atoms, 6 k-points, 1,540 bands, 101 eV screening cutoff): 5.3 min on 16 vCPUs (Intel Xeon).", "r²SCAN+rVV10 single point with band energies (36 atoms, 32 k-points, bands at 2 k-points): 28 s on 16 vCPUs (Intel Xeon).", "r²SCAN single point (36 atoms, 12 k-points): 41 s on 4 vCPUs (AMD EPYC).", "r²SCAN single point (36 atoms, 40 k-points): 25 s on 16 vCPUs (AMD EPYC).", "r²SCAN single point with band energies, 3 runs (36 atoms): from 27 s (32 k-points, bands at 3 k-points) to 40 s (32 k-points, bands at 33 k-points) on 16 vCPUs, summing to 95 s.", "r²SCAN+SOC single point with band energies, 2 runs (36 atoms, 16 k-points): 84 s (bands at 8 k-points) and 3.1 min (with a search for the band edges over many further k-points) on 16 vCPUs (AMD EPYC).", "Together these used 8.7 vCPU-hours."]}}